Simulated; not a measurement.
{"subject": "A step of wet etching: the Si–Si bond of Si(OH)–Si at a corner of a ten-atom cage cut from silicon and capped with H, as on a (111) face, attacked in water by NH₂O⁻, with 3 further water molecules", "context": "The cluster is a free molecule that stands for one site of silicon, with no lattice to hold it. The etchant is met in alkalis with hydroxylamine. Clusters and etchants are crossed systematically, so this needn't be a workable etch, and one step's rate isn't a film's etch rate.", "cluster_smiles": "O[Si:1]12[SiH2][SiH]3[SiH2][SiH]([SiH2][SiH]([SiH2]3)[SiH2:2]1)[SiH2]2", "etchant_smiles": "[O-:3]N", "numbered_atoms": "1 is the centre, 2 leaves it, and 3 or an atom like it attacks. Protons on N, O, S and halogens are free to move, so the names are of the starting forms.", "total_charge": -1, "method": {"search": "A learned potential (OrbMol-v2), with a correction for the solvent that we fitted to DFT, searched at random for the complexes, intermediates and saddles, with protons passing directly or by way of the other molecules. It kept only paths on which the named etchant breaks the named bond, though a water may bind the centre too, and which leave the cluster's other bonds whole. So an attack by another of the molecules, on another bond or on a capping group may be faster. Most of that search ran on a quicker network that we taught to copy the potential, which then refined the lowest. All structures are closed shells, so no path by way of radicals, or of the solid's own electrons and holes, was searched.", "structures_and_vibrations": "B3LYP-D4 in PySCF, in a C-PCM continuum of water with SMD's radii (but at least 2 Å for metals), then converged the lowest candidates, followed each saddle downhill to both its ends by relaxations in short steps, and gave the vibrations, by differences of its forces. Its basis is def2-SVP on H to F, and def2-TZVP on heavier atoms without the main groups' f functions, with diffuse functions on N, chalcogens and halogens. Every structure, vibration and energy here is from DFT or beyond. ", "energies": "Final energies are single points by PySCF, in the def2-TZVPD basis with density fitting, in SMD's continuum of water at 25 °C, with SMD18's radii for Br and I and at least 2 Å for each metal. Elements past Kr have def2's scalar-relativistic core potentials, and there is no other relativity, no spin–orbit coupling and no counterpoise correction. The second continuum is C-PCM, with 1.2 times the van der Waals radii (1.32 Å for H, and at least 2.4 Å for metals) and no surface tensions. The values in a vacuum are on the same structures. There most ions with two or more negative charges don't bind their last electrons, which only the basis holds in.", "charges_and_bond_orders": "Charges, Wiberg's bond orders (both in intrinsic atomic orbitals) and frontier levels are ωB97M-V's in SMD. Atoms are numbered by their lines in that point's own structure, and angles are in degrees.", "free_energies": "A free energy adds to each method's energy the zero-point and thermal terms of a rigid rotor and harmonic oscillator, with Grimme's free-rotor entropy for soft modes, at 1 mol/L. Each state is the lowest arrangement that was found for it, with no symmetry number or entropy of conformers, so values are for one bond. Changes of conformer and of hydrogen bonds, the moves of protons away from an intermediate's centre or within the reactants' and products' complexes, and a metal's uptake of water are all taken to be fast.", "barriers_and_rates": "The barrier is the largest rise in free energy along the path, from the separate reactants, their complex, or any intermediate that is reached before that rise's top. B3LYP-D4, with estimated thermal terms, judges which minima off the path are so reached. But where such a minimum seemed deep enough to raise the barrier, and its way in lay within about 30 kJ/mol of that top, ωB97M-V at 25 °C settles it for all methods. Every method's barrier is along the path that is lowest by ωB97M-V, which needn't be its own lowest. Rates are Eyring's, with no tunnelling or recrossing. The continuum is that of pure water at 25 °C at every temperature, which is a rough stand-in for a hot or concentrated bath, and its own entropy is counted in the energy. Bringing molecules together costs a gas's entropy here, so a barrier from the separate reactants probably grows too fast with temperature, by roughly 15 kJ/mol in 100 K, and these rates give no reliable activation energy."}, "known_errors": "These calculations missed their check against measurements, in every method. On 31 measured rates of molecules in water, ωB97M-V's barriers are 13 kJ/mol (17%) off on average, which is over a hundredfold in rate. It orders 49 of 53 clearly different pairs of molecules' rates rightly, but its differences are about as far off as the measured ones are large. Against 19 etch rates of Si, Ge and their compounds, each taken as one site's barrier, it's 27 kJ/mol (30%) off, and orders only 16 of 21 clear pairs rightly, so it doesn't predict selectivities. Its 22 activation energies are 30 kJ/mol (51%) too low on average. No molecule tested an oxidation, fluoride's attack on Si, or any bond of Si or Ge but Si–O, and nothing tested HfO₂, ZrO₂, a low-k film or any III–V compound but AlN. For Si–Si and Si–H bonds, ωB97M-V's barriers are 4 kJ/mol (5%) off on average against five etch rates of silicon, in baths with no oxidant. In our own tests, three new searches in place of the one, with an earlier and less thorough way of following them up, moved 102 barriers by 4 kJ/mol (6%) on average, 13 of them by over 10, and by at most 26. Converging and vibrating the structures again in a triple-zeta basis on every atom moved 21 smaller cases' barriers by 1.2 kJ/mol (1.4%) on average, and by at most 4. The forces leave out the grid's response. Adding it, on a finer grid, moved 34 structures' free energies by 0.3 kJ/mol on average (0.4% of a typical barrier), and by at most 3.", "separate_reactants": {"about": "The zero of every level is the cluster alone at 1 mol/L, and the etchant together with its waters at 1 mol/L, each in the continuum. The etchant's waters are arranged as in a further search, for forms with fewer hydrogen bonds, whose softer vibrations lower the free energy. ", "cluster": {"centre": "Si2", "centre's_charge": 0.55, "centre's_neighbours": [{"atoms": "Si2–Si10", "group": "SiH₂(Si), which leaves", "length_ang": 2.346, "bond_order": 0.97, "charge": 0.21}, {"atoms": "Si2–O1", "group": "OH", "length_ang": 1.681, "bond_order": 0.74, "charge": -0.9, "hydrogen_bonds_accepted": 0, "angle_from_the_leaving_atom": 106}, {"atoms": "Si2–Si3", "group": "SiH₂(Si)", "length_ang": 2.354, "bond_order": 0.95, "charge": 0.19, "angle_from_the_leaving_atom": 109}, {"atoms": "Si2–Si11", "group": "SiH₂(Si)", "length_ang": 2.354, "bond_order": 0.95, "charge": 0.19, "angle_from_the_leaving_atom": 109}], "highest_filled_eV": -9.051, "lowest_empty_eV": 0.163}, "etchant_with_its_waters": {"molecules": "H₂NO⁻ + 3 H₂O", "highest_filled_eV": -8.154, "imaginary_modes_counted_as_real_per_cm": ["20i"]}}, "mechanism": "associative: the centre takes a new group, and the bond breaks afterwards", "lowest_path_found": [{"point": "the reactants' complex", "molecules": "Si₁₀H₁₅O⁻ + H₃NO + 3 H₂O", "free_energy_at_25_C_kJ_per_mol": {"ωB97M-V": -18.7, "PBE0-D3(BJ)": -22.7, "r²SCAN-D4": -22.4, "LC-ωPBE-D3(BJ)": -16.7, "ωB97M-V in C-PCM": -21.4}, "energy_without_thermal_terms_by_ωB97M-V_kJ_per_mol": -89.1, "centre": "Si2", "centre's_charge": 0.59, "centre's_neighbours": [{"atoms": "Si2–Si10", "group": "SiH₂(Si), which leaves", "length_ang": 2.361, "bond_order": 0.93, "charge": 0.16}, {"atoms": "Si2–O1", "group": "O", "length_ang": 1.624, "bond_order": 0.88, "charge": -1.0, "hydrogen_bonds_accepted": 3, "angle_from_the_leaving_atom": 112}, {"atoms": "Si2–Si3", "group": "SiH₂(Si)", "length_ang": 2.361, "bond_order": 0.93, "charge": 0.16, "angle_from_the_leaving_atom": 107}, {"atoms": "Si2–Si11", "group": "SiH₂(Si)", "length_ang": 2.36, "bond_order": 0.93, "charge": 0.17, "angle_from_the_leaving_atom": 107}], "imaginary_modes_counted_as_real_per_cm": ["11i"]}, {"point": "saddle 1", "what": "Between the two ends of its descents, Si2–O12 forms and H34 moves from N13 to O1.", "unstable_mode_per_cm": "966i", "that_mode_mostly_changes": ["O1–H34", "N13–H34"], "free_energy_at_25_C_kJ_per_mol": {"ωB97M-V": 20.0, "PBE0-D3(BJ)": 15.8, "r²SCAN-D4": 12.5, "LC-ωPBE-D3(BJ)": 24.4, "ωB97M-V in C-PCM": 21.3}, "energy_without_thermal_terms_by_ωB97M-V_kJ_per_mol": -39.7, "centre": "Si2", "centre's_charge": 0.75, "centre's_neighbours": [{"atoms": "Si2–Si10", "group": "SiH₂(Si), which leaves", "length_ang": 2.485, "bond_order": 0.74, "charge": 0.03}, {"atoms": "Si2–O1", "group": "O", "length_ang": 1.67, "bond_order": 0.77, "charge": -0.95, "hydrogen_bonds_accepted": 3, "angle_from_the_leaving_atom": 92}, {"atoms": "Si2–Si3", "group": "SiH₂(Si)", "length_ang": 2.363, "bond_order": 0.9, "charge": 0.17, "angle_from_the_leaving_atom": 93}, {"atoms": "Si2–Si11", "group": "SiH₂(Si)", "length_ang": 2.358, "bond_order": 0.91, "charge": 0.15, "angle_from_the_leaving_atom": 93}, {"atoms": "Si2–O12", "group": "O(N)", "length_ang": 2.019, "bond_order": 0.32, "charge": -0.64, "hydrogen_bonds_accepted": 1, "angle_from_the_leaving_atom": 176}], "other_changing_bonds": [{"atoms": "O1–H34", "length_ang": 1.276, "bond_order": 0.36}, {"atoms": "N13–H34", "length_ang": 1.227, "bond_order": 0.49}]}, {"point": "intermediate 1", "what": "an adduct", "molecules": "Si₁₀H₁₈NO₂⁻ + 3 H₂O", "free_energy_at_25_C_kJ_per_mol": {"ωB97M-V": -5.6, "PBE0-D3(BJ)": 3.5, "r²SCAN-D4": -0.9, "LC-ωPBE-D3(BJ)": 8.5, "ωB97M-V in C-PCM": -5.4}, "energy_without_thermal_terms_by_ωB97M-V_kJ_per_mol": -84.2, "centre": "Si2", "centre's_charge": 0.76, "centre's_neighbours": [{"atoms": "Si2–Si10", "group": "SiH₂(Si), which leaves", "length_ang": 2.496, "bond_order": 0.73, "charge": 0.04}, {"atoms": "Si2–O1", "group": "OH", "length_ang": 1.718, "bond_order": 0.66, "charge": -0.88, "hydrogen_bonds_accepted": 1, "angle_from_the_leaving_atom": 85}, {"atoms": "Si2–Si3", "group": "SiH₂(Si)", "length_ang": 2.374, "bond_order": 0.89, "charge": 0.14, "angle_from_the_leaving_atom": 92}, {"atoms": "Si2–Si11", "group": "SiH₂(Si)", "length_ang": 2.358, "bond_order": 0.91, "charge": 0.15, "angle_from_the_leaving_atom": 94}, {"atoms": "Si2–O12", "group": "O(N)", "length_ang": 1.882, "bond_order": 0.42, "charge": -0.62, "hydrogen_bonds_accepted": 2, "angle_from_the_leaving_atom": 171}]}, {"point": "held point 1", "what": "No lower saddle was found for this part, in which Si2–Si10 breaks. In its place this is the structure relaxed with Si2–Si10 held apart, from which DFT falls to the bonded side when it's let go.", "force_left_on_that_bond_eV_per_ang": 0.03, "free_energy_at_25_C_kJ_per_mol": {"ωB97M-V": 16.1, "PBE0-D3(BJ)": 30.5, "r²SCAN-D4": 26.3, "LC-ωPBE-D3(BJ)": 44.1, "ωB97M-V in C-PCM": 7.9}, "energy_without_thermal_terms_by_ωB97M-V_kJ_per_mol": -53.6, "centre": "Si2", "centre's_charge": 1.06, "centre's_neighbours": [{"atoms": "Si2–Si10", "group": "SiH₂(Si), which leaves", "length_ang": 3.819, "bond_order": 0.05, "charge": -0.33}, {"atoms": "Si2–O1", "group": "OH", "length_ang": 1.669, "bond_order": 0.7, "charge": -0.89, "hydrogen_bonds_accepted": 1, "angle_from_the_leaving_atom": 60}, {"atoms": "Si2–Si3", "group": "SiH₂(Si)", "length_ang": 2.364, "bond_order": 0.91, "charge": 0.14, "angle_from_the_leaving_atom": 82}, {"atoms": "Si2–Si11", "group": "SiH₂(Si)", "length_ang": 2.36, "bond_order": 0.93, "charge": 0.17, "angle_from_the_leaving_atom": 82}, {"atoms": "Si2–O12", "group": "O(N)", "length_ang": 1.686, "bond_order": 0.72, "charge": -0.64, "hydrogen_bonds_accepted": 0, "angle_from_the_leaving_atom": 164}]}, {"point": "intermediate 2", "what": "an intermediate with the bond broken and a new group on the centre", "molecules": "Si₁₀H₁₈NO₂⁻ + 3 H₂O", "free_energy_at_25_C_kJ_per_mol": {"ωB97M-V": -2.2, "PBE0-D3(BJ)": 7.1, "r²SCAN-D4": 5.9, "LC-ωPBE-D3(BJ)": 21.5, "ωB97M-V in C-PCM": -9.5}, "energy_without_thermal_terms_by_ωB97M-V_kJ_per_mol": -76.3, "centre": "Si2", "centre's_charge": 0.99, "centre's_neighbours": [{"atoms": "Si2–Si10", "group": "SiH₂(Si), which leaves", "length_ang": 3.067, "bond_order": 0.27, "charge": -0.23}, {"atoms": "Si2–O1", "group": "OH", "length_ang": 1.666, "bond_order": 0.74, "charge": -0.92, "hydrogen_bonds_accepted": 0, "angle_from_the_leaving_atom": 86}, {"atoms": "Si2–Si3", "group": "SiH₂(Si)", "length_ang": 2.344, "bond_order": 0.91, "charge": 0.14, "angle_from_the_leaving_atom": 78}, {"atoms": "Si2–Si11", "group": "SiH₂(Si)", "length_ang": 2.343, "bond_order": 0.93, "charge": 0.17, "angle_from_the_leaving_atom": 78}, {"atoms": "Si2–O12", "group": "O(N)", "length_ang": 1.732, "bond_order": 0.59, "charge": -0.67, "hydrogen_bonds_accepted": 0, "angle_from_the_leaving_atom": 172}], "imaginary_modes_counted_as_real_per_cm": ["28i"]}, {"point": "saddle 2", "what": "Between the two ends of its descents, H17 moves from O1 to Si10.", "unstable_mode_per_cm": "822i", "that_mode_mostly_changes": ["O1–H17", "Si10–H17"], "free_energy_at_25_C_kJ_per_mol": {"ωB97M-V": 16.7, "PBE0-D3(BJ)": 25.5, "r²SCAN-D4": 12.9, "LC-ωPBE-D3(BJ)": 39.2, "ωB97M-V in C-PCM": 13.9}, "energy_without_thermal_terms_by_ωB97M-V_kJ_per_mol": -41.1, "centre": "Si2", "centre's_charge": 1.06, "centre's_neighbours": [{"atoms": "Si2–Si10", "group": "SiH₂(Si), which leaves", "length_ang": 4.126, "bond_order": 0, "charge": -0.12}, {"atoms": "Si2–O1", "group": "OH", "length_ang": 1.636, "bond_order": 0.8, "charge": -0.92, "hydrogen_bonds_accepted": 2, "angle_from_the_leaving_atom": 40}, {"atoms": "Si2–Si3", "group": "SiH₂(Si)", "length_ang": 2.352, "bond_order": 0.91, "charge": 0.14, "angle_from_the_leaving_atom": 111}, {"atoms": "Si2–Si11", "group": "SiH₂(Si)", "length_ang": 2.369, "bond_order": 0.92, "charge": 0.16, "angle_from_the_leaving_atom": 77}, {"atoms": "Si2–O12", "group": "O(N)", "length_ang": 1.69, "bond_order": 0.7, "charge": -0.64, "hydrogen_bonds_accepted": 0, "angle_from_the_leaving_atom": 135}], "other_changing_bonds": [{"atoms": "O1–H17", "length_ang": 1.192, "bond_order": 0.42}, {"atoms": "Si10–H17", "length_ang": 1.87, "bond_order": 0.49}]}, {"point": "the products' complex", "molecules": "Si₁₀H₁₈NO₂⁻ + 3 H₂O", "free_energy_at_25_C_kJ_per_mol": {"ωB97M-V": -78.2, "PBE0-D3(BJ)": -53.9, "r²SCAN-D4": -67.8, "LC-ωPBE-D3(BJ)": -60.0, "ωB97M-V in C-PCM": -74.6}, "energy_without_thermal_terms_by_ωB97M-V_kJ_per_mol": -143.7, "centre": "Si2", "centre's_charge": 1.1, "centre's_neighbours": [{"atoms": "Si2–Si10", "group": "SiH₃(Si), which leaves", "length_ang": 4.78, "bond_order": 0, "charge": 0.41}, {"atoms": "Si2–O1", "group": "O", "length_ang": 1.596, "bond_order": 0.98, "charge": -1.06, "hydrogen_bonds_accepted": 2}, {"atoms": "Si2–Si3", "group": "SiH₂(Si)", "length_ang": 2.366, "bond_order": 0.89, "charge": 0.14}, {"atoms": "Si2–Si11", "group": "SiH₂(Si)", "length_ang": 2.371, "bond_order": 0.88, "charge": 0.1}, {"atoms": "Si2–O12", "group": "O(N)", "length_ang": 1.704, "bond_order": 0.66, "charge": -0.65, "hydrogen_bonds_accepted": 0}]}], "barrier": {"at_25_C_kJ_per_mol": {"ωB97M-V": 38.7, "PBE0-D3(BJ)": 53.2, "r²SCAN-D4": 48.8, "LC-ωPBE-D3(BJ)": 60.8, "ωB97M-V in C-PCM": 42.7}, "range_over_the_methods_kJ_per_mol": 22.1, "that_range_as_percent_of_ωB97M-V's_barrier": 57, "by_ωB97M-V_it_runs": "from the reactants' complex to saddle 1", "its_parts_by_ωB97M-V_kJ_per_mol": {"energy_in_a_vacuum": 45.7, "the_continuum": 3.7, "zero_point_energy": -12.4, "thermal_enthalpy": -0.4, "minus_T_times_entropy": 2.1}, "the_same_rise_by_the_structures'_B3LYP-D4_kJ_per_mol": 57.8}, "rates": [{"celsius": 25, "barrier_by_ωB97M-V_kJ_per_mol": 38.7, "log10_of_the_rate_per_second_with_1_mol_per_L_of_etchant": {"ωB97M-V": 6.0, "PBE0-D3(BJ)": 3.5, "r²SCAN-D4": 4.2, "LC-ωPBE-D3(BJ)": 2.1, "ωB97M-V in C-PCM": 5.3}, "log10_of_the_dilute_rate_constant_from_the_separate_reactants_by_ωB97M-V_L_per_mol_s": 9.3}, {"celsius": 80, "barrier_by_ωB97M-V_kJ_per_mol": 38.9, "log10_of_the_rate_per_second_with_1_mol_per_L_of_etchant": {"ωB97M-V": 7.1, "PBE0-D3(BJ)": 4.9, "r²SCAN-D4": 5.6, "LC-ωPBE-D3(BJ)": 3.8, "ωB97M-V in C-PCM": 6.5}}], "net_reaction": {"about": "That bond's reaction with the neutral reagent, between separate molecules in the continuum with no explicit water, each at 1 mol/L but for water, which is pure. Against eight measured equilibria, ωB97M-V's net reactions are 28 kJ/mol (109%) too favourable for the four in which HF replaces a borate's OH, and 6 (47%) off on average for the rest.", "smiles": "NO + O[Si]12[SiH2][SiH]3[SiH2][SiH]([SiH2][SiH]([SiH2]3)[SiH2]1)[SiH2]2 >> NO[Si]1(O)[SiH2][SiH]2[SiH2][SiH]([SiH3])[SiH2][SiH]([SiH2]2)[SiH2]1", "free_energy_at_25_C_kJ_per_mol": {"ωB97M-V": -50.4, "PBE0-D3(BJ)": -26.0, "r²SCAN-D4": -40.8, "LC-ωPBE-D3(BJ)": -34.2, "ωB97M-V in C-PCM": -48.7}, "energy_without_thermal_terms_by_ωB97M-V_kJ_per_mol": -85.5}, "other_saddles_or_held_points": {"about": "These are the structures' own B3LYP-D4 energies, with no thermal terms, above the reactants' complex. None is on the paths above.", "list": [{"between": ["the reactants' complex", "an adduct"], "is_a_saddle": true, "energy_kJ_per_mol": 64.0, "changing_bonds_ang": ["Si–O 2.27"]}, {"between": ["intermediate 1", "an adduct"], "is_a_saddle": true, "energy_kJ_per_mol": 71.9, "changing_bonds_ang": ["O–H 1.24", "N–H 1.25"]}]}, "starts_in_the_search": 9599, "series": ["A bond at a corner of a ten-atom cage cut from silicon and capped with H, as on a (111) face, in which what changes is the centre's groups", "Si–Si bonds of a centre with OH in cages cut from silicon, in which what changes is the site", "M(OH)–M′ in a ten-atom cage, as on a (111) face, in which what changes is the elements", "Si(OH)–Si at a corner of a ten-atom cage cut from silicon and capped with H, as on a (111) face with each etchant"], "structures_ang": {"the separate cluster": ["O -0.204 -1.137 -3.693", "Si -0.153 -0.662 -2.081", "Si -1.852 0.890 -1.586", "Si -1.662 1.619 0.638", "Si -1.861 -0.221 2.080", "Si -0.174 -1.782 1.607", "Si 1.921 -0.771 1.915", "Si 2.133 1.068 0.473", "Si 0.438 2.621 0.945", "Si 1.940 0.347 -1.755", "Si -0.368 -2.497 -0.622", "H -1.012 -1.572 -4.009", "H -1.753 2.056 -2.509", "H -3.186 0.258 -1.796", "H -2.740 2.609 0.932", "H -3.199 -0.854 1.909", "H -1.745 0.231 3.494", "H -0.305 -2.957 2.518", "H 2.060 -0.318 3.327", "H 3.004 -1.756 1.640", "H 3.468 1.706 0.664", "H 0.571 3.803 0.047", "H 0.571 3.095 2.350", "H 3.023 -0.627 -2.067", "H 2.088 1.509 -2.676", "H 0.688 -3.506 -0.920", "H -1.691 -3.151 -0.827"], "the reactants' complex": ["O -1.971 -1.110 0.532", "Si -0.534 -0.363 0.394", "Si -0.195 0.542 -1.760", "Si 1.887 1.614 -1.951", "Si 2.017 3.362 -0.391", "Si 1.744 2.505 1.775", "Si 3.462 0.965 2.200", "Si 3.349 -0.793 0.651", "Si 3.609 0.085 -1.508", "Si 1.255 -1.845 0.813", "Si -0.332 1.417 1.931", "O -2.327 -3.006 -1.221", "N -2.838 -2.383 -2.400", "O -4.264 0.038 -2.117", "O -2.344 -2.574 2.731", "O -4.113 0.408 0.681", "H -2.227 -2.261 -0.548", "H -1.264 1.530 -2.085", "H -0.270 -0.531 -2.794", "H 2.058 2.167 -3.328", "H 0.957 4.372 -0.673", "H 3.334 4.049 -0.504", "H 1.821 3.620 2.765", "H 3.330 0.429 3.584", "H 4.786 1.642 2.105", "H 4.444 -1.770 0.928", "H 3.576 -1.019 -2.510", "H 4.933 0.760 -1.627", "H 1.119 -2.437 2.177", "H 1.220 -2.984 -0.152", "H -1.416 2.418 1.703", "H -0.502 0.914 3.326", "H -3.504 -3.054 -2.793", "H -2.061 -2.341 -3.069", "H -4.258 0.242 -1.157", "H -3.732 -0.798 -2.194", "H -1.467 -2.918 2.956", "H -2.192 -2.024 1.910", "H -3.811 1.288 0.952", "H -3.281 -0.158 0.666"], "saddle 1": ["O 2.164 -0.335 1.695", "Si 1.045 0.062 0.521", "Si 1.283 -0.509 -1.760", "Si -0.738 -0.490 -2.965", "Si -1.939 1.464 -2.479", "Si -2.567 1.491 -0.221", "Si -3.777 -0.454 0.279", "Si -2.373 -2.298 -0.071", "Si -2.018 -2.366 -2.385", "Si -0.316 -1.954 1.030", "Si -0.666 1.552 1.162", "O 2.264 1.618 0.109", "N 3.188 1.772 1.160", "O 1.368 -0.262 4.258", "O 1.523 3.754 -1.341", "O 3.585 -2.583 1.411", "H 2.964 2.602 1.723", "H 2.247 0.325 -2.539", "H 1.811 -1.907 -1.845", "H -0.440 -0.518 -4.429", "H -3.145 1.562 -3.351", "H -1.092 2.658 -2.776", "H -3.420 2.692 0.030", "H -4.229 -0.389 1.699", "H -5.003 -0.545 -0.566", "H -3.092 -3.541 0.350", "H -1.275 -3.599 -2.777", "H -3.308 -2.376 -3.134", "H 0.448 -3.226 0.783", "H -0.667 -2.041 2.488", "H -0.236 2.978 1.282", "H -1.146 1.169 2.529", "H 4.136 1.877 0.781", "H 2.920 0.694 1.682", "H 0.424 -0.048 4.229", "H 1.637 -0.312 3.299", "H 0.651 3.517 -1.689", "H 1.792 2.971 -0.788", "H 2.954 -3.252 1.107", "H 3.039 -1.754 1.511"], "intermediate 1": ["O 1.049 1.366 2.298", "Si 0.307 0.388 1.096", "Si -1.468 1.040 -0.339", "Si -1.463 -0.058 -2.421", "Si -1.144 -2.360 -2.117", "Si 0.975 -2.763 -1.202", "Si 2.617 -1.805 -2.574", "Si 2.259 0.511 -2.638", "Si 0.238 0.801 -3.783", "Si 2.036 1.328 -0.439", "Si 1.139 -1.813 0.940", "O -1.025 -0.055 2.349", "N -0.537 -0.276 3.686", "O -2.786 -2.027 1.756", "O -0.056 3.883 2.314", "O -2.387 2.362 2.940", "H 0.431 3.024 2.273", "H -1.321 2.500 -0.629", "H -2.850 0.875 0.201", "H -2.789 0.158 -3.076", "H -1.294 -3.083 -3.413", "H -2.195 -2.892 -1.199", "H 1.195 -4.239 -1.112", "H 3.961 -2.118 -2.006", "H 2.570 -2.398 -3.942", "H 3.366 1.153 -3.413", "H -0.029 2.246 -4.039", "H 0.252 0.114 -5.107", "H 1.894 2.815 -0.610", "H 3.416 1.178 0.137", "H 0.491 -2.755 1.904", "H 2.593 -1.821 1.291", "H 0.733 1.039 3.174", "H -1.325 -0.059 4.302", "H -2.571 -2.346 0.867", "H -2.136 -1.295 1.925", "H -0.100 4.184 1.394", "H -0.379 -1.286 3.779", "H -2.010 1.493 2.684", "H -1.657 2.990 2.749"], "held point 1": ["O 1.010 0.441 1.700", "Si -0.267 -0.440 1.086", "Si -1.730 0.995 -0.093", "Si -2.186 0.420 -2.324", "Si -2.274 -1.912 -2.531", "Si -0.135 -2.792 -2.156", "Si 1.397 -1.841 -3.658", "Si 1.554 0.487 -3.422", "Si -0.610 1.291 -3.829", "Si 2.311 1.105 -1.270", "Si 0.480 -2.442 0.083", "O -1.074 -1.037 2.441", "N -1.629 -0.047 3.330", "O 2.115 -0.100 4.151", "O 0.956 2.133 5.416", "O -0.955 2.684 3.414", "H 1.559 0.765 0.926", "H -1.214 2.390 -0.019", "H -3.036 0.980 0.634", "H -3.532 0.983 -2.649", "H -2.738 -2.282 -3.899", "H -3.249 -2.486 -1.559", "H -0.173 -4.271 -2.367", "H 2.721 -2.491 -3.425", "H 0.972 -2.237 -5.034", "H 2.359 0.935 -4.611", "H -0.652 2.780 -3.720", "H -1.084 0.959 -5.207", "H 2.513 2.581 -1.592", "H 3.754 0.656 -1.468", "H -0.078 -3.571 0.884", "H 1.962 -2.504 0.224", "H 0.294 2.390 4.736", "H -2.640 -0.214 3.311", "H 3.080 -0.057 4.085", "H 1.788 0.069 3.235", "H 1.404 1.352 5.022", "H -1.315 -0.340 4.260", "H -0.466 2.936 2.617", "H -1.191 1.728 3.278"], "intermediate 2": ["O 1.376 0.011 2.340", "Si 0.179 0.641 1.368", "Si -1.146 -0.970 0.300", "Si -2.029 -0.292 -1.773", "Si -2.396 2.021 -1.769", "Si -0.341 3.141 -1.675", "Si 0.988 2.481 -3.492", "Si 1.425 0.192 -3.268", "Si -0.646 -0.854 -3.584", "Si 1.961 -0.153 -0.999", "Si 0.686 2.714 0.398", "O -0.868 1.307 2.577", "N -1.423 0.396 3.539", "O 0.620 -3.918 2.380", "O 2.690 -2.291 1.658", "O -0.829 -2.271 3.980", "H -1.233 0.828 4.449", "H -0.412 -2.252 0.114", "H -2.344 -1.326 1.132", "H -3.352 -0.972 -1.937", "H -3.244 2.406 -0.603", "H -3.139 2.422 -2.999", "H -0.599 4.612 -1.755", "H 2.253 3.275 -3.466", "H 0.294 2.835 -4.766", "H 2.346 -0.228 -4.377", "H -1.323 -0.467 -4.858", "H -0.497 -2.340 -3.620", "H 2.336 -1.629 -1.048", "H 3.358 0.435 -0.933", "H 2.161 2.877 0.261", "H 0.255 3.844 1.287", "H -0.976 -1.306 3.749", "H -2.439 0.459 3.415", "H 0.091 -4.077 1.583", "H 0.068 -3.303 2.931", "H 1.965 -2.928 1.887", "H 2.705 -2.276 0.685", "H 1.876 -0.788 2.042", "H -0.399 -2.255 4.849"], "saddle 2": ["O 0.861 0.177 1.438", "Si -0.508 -0.708 1.298", "Si -2.246 0.677 0.528", "Si -2.016 1.011 -1.785", "Si -2.456 -1.077 -2.757", "Si -0.640 -2.490 -2.315", "Si 1.126 -1.618 -3.588", "Si 1.886 0.433 -2.747", "Si 0.059 1.900 -2.471", "Si 3.018 0.034 -0.713", "Si -0.215 -2.664 -0.006", "O -0.918 -1.409 2.779", "N -1.237 -0.478 3.836", "O 0.829 2.879 1.631", "O 2.187 0.191 3.862", "O -0.810 2.380 3.904", "H 1.747 0.011 0.658", "H -2.265 1.985 1.236", "H -3.566 0.020 0.753", "H -3.069 1.980 -2.218", "H -2.626 -0.963 -4.233", "H -3.726 -1.621 -2.199", "H -0.956 -3.868 -2.801", "H 2.255 -2.593 -3.620", "H 0.620 -1.503 -4.988", "H 2.693 1.053 -3.848", "H 0.423 2.981 -1.506", "H -0.219 2.584 -3.769", "H 3.996 1.188 -0.681", "H 3.924 -1.115 -1.094", "H -1.185 -3.672 0.515", "H 1.150 -3.220 0.213", "H 1.711 0.171 2.998", "H -2.189 -0.728 4.122", "H 0.398 3.222 0.834", "H 0.854 1.897 1.501", "H 2.985 -0.334 3.708", "H -0.631 -0.759 4.613", "H -0.283 2.636 3.118", "H -0.959 1.411 3.794"], "the products' complex": ["O -3.069 -0.398 0.059", "Si -1.633 -0.124 0.699", "Si -0.965 2.144 0.612", "Si 1.248 2.469 1.357", "Si 2.118 0.517 2.326", "Si 2.148 -1.213 0.742", "Si 3.547 -0.575 -1.028", "Si 2.802 1.405 -2.047", "Si 2.628 3.100 -0.432", "Si 0.792 1.122 -3.226", "Si -0.010 -1.661 -0.093", "O -1.549 -0.229 2.398", "N -1.605 -1.540 2.992", "O -2.953 -3.771 1.804", "O -3.731 -2.802 -0.713", "O -3.604 0.882 -2.222", "H -0.351 0.844 -2.324", "H -1.859 2.921 1.523", "H -1.113 2.751 -0.740", "H 1.282 3.570 2.366", "H 3.508 0.778 2.799", "H 1.313 0.117 3.514", "H 2.719 -2.440 1.374", "H 3.607 -1.666 -2.043", "H 4.936 -0.345 -0.535", "H 3.821 1.820 -3.058", "H 3.999 3.406 0.070", "H 2.097 4.341 -1.064", "H 0.912 -0.006 -4.189", "H 0.489 2.362 -3.990", "H -0.360 -3.059 0.288", "H 0.060 -1.646 -1.582", "H -0.655 -1.714 3.339", "H -2.178 -1.410 3.831", "H -2.457 -2.990 2.153", "H -3.222 -3.500 0.897", "H -3.117 -3.051 -1.420", "H -3.464 -1.861 -0.451", "H -3.397 0.407 -1.365", "H -2.736 1.042 -2.621"]}, "run_times": ["search by a learned potential (OrbMol-v2) plus a model of solvation (40 atoms): 764 s on 32 vCPUs (AMD EPYC).", "convergence of saddles, with the descents to their ends, by B3LYP-D4 in C-PCM water, in PySCF, 5 runs (40 atoms): 2,050 to 3,626 s each on 32 vCPUs (AMD EPYC, Intel Xeon).", "relaxation of the lowest candidates by B3LYP-D4 in C-PCM water, in PySCF, 4 runs (40 atoms): 1,242 to 1,906 s each on 32 vCPUs (AMD EPYC, Intel Xeon).", "vibrations by B3LYP-D4 in C-PCM water, in PySCF, 19 runs (27 to 40 atoms): 783 to 3,394 s each on 32 vCPUs (AMD EPYC, Intel Xeon).", "def2-TZVPD single points in PySCF, in four functionals in SMD water, and in ωB97M-V also in C-PCM and a vacuum, 10 runs (40 atoms): 909 to 1,374 s each on 16 vCPUs (AMD EPYC, Intel Xeon).", "search by a learned potential (OrbMol-v2) plus a model of solvation, 3 runs (13 to 32 atoms): 60 to 782 s each on 16 vCPUs (AMD EPYC, Intel Xeon).", "relaxation of the lowest candidates by B3LYP-D4 in C-PCM water, in PySCF, 2 runs (27 to 32 atoms): 78 to 794 s each on 16 vCPUs (AMD EPYC).", "relaxation of the lowest candidates by B3LYP-D4 in C-PCM water, in PySCF, 2 runs (5 to 13 atoms): 22 to 147 s each on 4 vCPUs (AMD EPYC).", "vibrations by B3LYP-D4 in C-PCM water, in PySCF, 2 runs (5 to 13 atoms): 15 to 181 s each on 4 vCPUs (AMD EPYC).", "search by a learned potential (OrbMol-v2) plus a model of solvation (5 atoms): 72 s on 4 vCPUs (AMD EPYC).", "def2-TZVPD single points in PySCF, in four functionals in SMD water, and in ωB97M-V also in C-PCM and a vacuum, 2 runs (27 to 32 atoms): 598 to 1,038 s each on 8 vCPUs (AMD EPYC).", "def2-TZVPD single points in PySCF, in four functionals in SMD water, and in ωB97M-V also in C-PCM and a vacuum, 2 runs (5 to 13 atoms): 28 to 122 s each on 4 vCPUs (AMD EPYC)."]}